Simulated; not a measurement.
{"formula": "Mn3Al2Si3O12", "space_group": "Ia-3d", "property": "refractive index and optical absorption", "method": {"name": "r²SCAN+U by independent particles, moved to HSE06's gap, without excitons, local fields, phonons or spin–orbit coupling", "program": "dft", "known_error": "We have no test on magnets, and in our tests on 54 other crystals with direct gaps over 1.2 eV, it missed the refractive index measured below the gap by 3% on average."}, "notes": ["In a magnet one shift for all transitions is crude, and those within an ion's own shell, which colour many such crystals, are missing.", "The onsets share the error of HSE06's gap. We have no test on such salts of divalent manganese, and in our tests on ten ionic halides without moments, to which it gave 4 to 6 eV, HSE06 was 1.1 to 2.6 eV narrower than the measured band gap.", "The remaining notes are on the crystal's structure and ground state.", "In our tests on oxides of divalent Mn or Ni, the gap in r²SCAN with a U was mostly too narrow, by up to 1.8 eV.", "r²SCAN+U can choose the wrong magnetic order, or give one to a crystal that really has none."], "caution": "The crystal's structure or ground state is in some doubt; see the notes after the results.", "values": {"refractive_index_at_long_wavelengths": 1.76, "electronic_permittivity": 3.11, "refractive_index_at_589_nm": 1.78, "abbe_number": 65, "onset_of_direct_absorption_at_1_per_μm_eV": 6.22, "onset_above_band_gap_eV": 0.84, "onset_of_direct_absorption_at_10_per_μm_eV": 7.23, "direct_absorption_at_589_nm_per_μm": 0, "efficiency_of_an_ideal_solar_cell_0.5_μm_thick_by_direct_absorption_percent": 0.0}, "measured": ["The measured refractive index is 1.8, for sodium light, at 298 K, by matching an immersion liquid, on fine grains (Skinner, 1956).", "An index that is measured with visible or near-infrared light lies above its long-wavelength limit, and the more so the nearer the light is to the gap.", "Measured: refractive index 1.8105 (spessartine garnet, at 589 nm).", "Measured: refractive index 1.8 (spessartine garnet, at 589 nm).", "Measured: refractive index 1.8 (spessartine garnet, at 589 nm, natural gem)."], "structure": {"cell": {"a": 11.623}, "sites": [["Mn", "24c", 0.125, 0, 0.25], ["Al", "16a", 0, 0, 0], ["Si", "24d", 0.375, 0, 0.25], ["O", "96h", 0.0352, 0.0475, 0.6522]], "relaxed_in": "r²SCAN+U (U = 1.7 eV on Mn)", "starting_structure": "a measured one from the Crystallography Open Database"}, "ground_state": {"method": "r²SCAN+U", "program": "dft", "energy_above_hull_meV_per_atom": 0, "magnetic_order": "antiferromagnetic", "kind_of_order_is_decided_in_this_method": false}, "notes_on_the_results": {"notes": ["Every transition is moved up by 0.99 eV, which makes the least direct gap 5.44 eV, as in HSE06. The band gap in HSE06 is 5.38 eV, and without phonons nothing is absorbed between the two.", "The transition across r²SCAN+U's least direct gap, at Γ, is forbidden or nearly so: its Kane energy 2|p|²/m is under 0.01 eV. The first transition at that point whose mean Kane energy is 1 eV or more lies 1.47 eV higher.", "Direct absorption that is under 1 per μm, but can still matter in a thick piece, begins at the least direct gap of 5.44 eV.", "Some polarisation reaches 1 per μm at 5.95 eV, and at 6.23 eV all of them do, a spread of 0.27 eV. In between, the strongest absorption falls back to 0.24 per μm, at 6.10 eV.", "Up to 12 eV, the mean ε₂, smoothed by 0.1 eV, has a peak of 3.4 at 8.9 eV.", "The remaining notes are on the crystal's structure and ground state.", "The magnetic order is undecided, since the lowest states are too close to rank with confidence.", "The gap depends on the order: in r²SCAN+U and on the same k-points, another state, with a net moment of 5.0 μB per formula unit, has a gap that is 0.10 eV narrower."]}, "run_times": {"this_property": ["HSE06 single point with band energies (80 atoms, 2×2×2 k-mesh, bands at 1 k-point, spin-polarised): 1.8 min on 32 vCPUs (Intel Xeon).", "r²SCAN+U single point with independent-particle optics, 2 runs (80 atoms, 4×4×4 k-mesh, spin-polarised): 4.2 min (1 k-point for the optics, 180 empty bands) and 93 min (251 empty bands, k·p interpolation between the k-points) on 16 vCPUs (AMD EPYC).", "Together these used 27 vCPU-hours."]}}